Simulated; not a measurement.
{"formula": "La3Sc2Ag3", "space_group": "Immm", "property": "orbital make-up of the electronic states", "method": {"name": "r²SCAN, with Löwdin's projections of the states", "program": "our DFT code", "known_error": "In our tests on 61 crystals, our DFT code and VASP agreed within 0.05 eV on a centre and 1 point on a share nine times in ten, but another choice of orbitals often changes a share by 10 to 60% of itself, and typically moves a centre by 0.1 eV, or by 0.3 for an early metal's d and 0.7 for a metal's p."}, "notes": ["Our DFT code projects the states on free atoms' orbitals, made orthogonal by Löwdin's method, and our own script averages over energy, so counts and shares are approximate.", "A shell's centre is the mean energy of the middle 80% of its filled states, over all its element's atoms, and its marks are the means around their 10% and 90% points. Its count includes its share of the bonds, so a formally empty shell has one too.", "Energies are from the Fermi level, and states are counted down to −12 eV, or −17 for La 5d and Sc 3d. A shell may have gaps between its marks, so its centre is a mean and needn't be a level. Weight in a distant band can pull a mark far out, and the centre too.", "Densities of states are of both spins, and are converged to about 5%, except beside narrow peaks and in dips. Those at the Fermi level are averaged over about 0.1 eV, so beside a steep edge they take in its tail.", "The rest of the states lies in shells that aren't named, such as most elements' outer s, or in no orbital, as between the atoms. Most metals' empty p shells aren't projected on, so their neighbours' counts and shares take in part of that weight.", "The d shells of La and Sc are wide enough to take in part of the neighbours' states, so their weight in the filled states and at the Fermi level can be too high.", "The f shell of La is empty in the free atom, so its count is mixed in from other states, and its weight in the filled states and at the Fermi level depends much on the projection."], "caution": "The crystal's structure or ground state is in some doubt; see the notes after the results.", "values": {"filled_shells": {"La 5d": {"electrons_per_atom": 2.4, "centre_eV": -1.49, "lower_mark_eV": -4.5, "upper_mark_eV": -0.2}, "La 4f": {"electrons_per_atom": 0.1, "centre_eV": -1.36, "lower_mark_eV": -5.1, "upper_mark_eV": -0.1}, "Sc 3d": {"electrons_per_atom": 1.7, "centre_eV": -0.9, "lower_mark_eV": -3.2, "upper_mark_eV": -0.2}, "Ag 4d": {"electrons_per_atom": 9.7, "centre_eV": -5.13, "lower_mark_eV": -5.4, "upper_mark_eV": -4.8}}, "states_at_the_fermi_level_per_eV_per_atom": 0.89, "mean_states_per_eV_per_atom_in_ranges_from_the_fermi_level": {"−1.5 to 0 eV": 0.81, "−0.3 to 0 eV": 0.89, "0 to 0.3 eV": 1.04, "0 to 1.5 eV": 1.35}, "shares_at_the_fermi_level_percent": {"La 5d": 47, "Sc 3d": 29, "La 4f": 5, "Ag 4d": 3, "the rest": 16}, "states_at_the_fermi_level_per_eV_per_atom_of_its_element": {"La 5d": 1.11, "La 4f": 0.12, "Sc 3d": 1.03, "Ag 4d": 0.07}}, "structure": {"cell": {"a": 3.583, "b": 5.459, "c": 22.048}, "sites": [["La", "2a", 0, 0, 0], ["La", "4j", 0.5, 0, 0.3751], ["Sc", "4i", 0, 0, 0.2349], ["Ag", "2c", 0.5, 0.5, 0], ["Ag", "4j", 0.5, 0, 0.1334]], "relaxed_in": "r²SCAN", "starting_structure": "a calculated one from the Alexandria database"}, "ground_state": {"method": "r²SCAN", "program": "our DFT code", "energy_above_hull_meV_per_atom": 47, "magnetic_order": "ferromagnetic", "kind_of_order_is_decided_in_this_method": false}, "notes_on_the_results": {"notes": ["Within 1.5 eV of the Fermi level the density of states, per eV and atom and averaged over about 0.1 eV, is highest (2.38) at the upper end of that range. Within 1.5 eV of the Fermi level it is lowest (0.45) at the lower end of that range.", "The remaining notes are on the crystal's structure and ground state.", "The magnetic order is undecided, since the lowest states are too close to rank with confidence. DFT often gives a metal weak moments that the real one lacks, so this one's may not be real."]}, "run_times": {"this_property": ["Our DFT code, r²SCAN single point with density of states (8 atoms, 10×10×10 k-mesh, 19×19×19 k-mesh for the density of states, spin-polarised): 2.2 min on 16 vCPUs (AMD EPYC)."]}}